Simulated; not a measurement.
{"formula": "Eu2Co(SO4)2(TeO3)2", "space_group": "P-1", "property": "orbital make-up of the electronic states", "method": {"name": "r²SCAN+U (U = 2.3 eV on Co), with Löwdin's projections of the states", "program": "our DFT code", "known_error": "In our tests on eleven compounds of Cr to Ni, VASP's U, which acts on other orbitals than our DFT code's, gave the d states 1 to 9 points more of the valence edge, in one made the lowest empty state another band's, and moved the d states' centre up by up to 0.4 eV and the anion's p down by up to 0.6 in the five where those were compared, while another choice of orbitals often changes a share by 10 to 60% of itself."}, "notes": ["Our DFT code projects the states on free atoms' orbitals, made orthogonal by Löwdin's method, and our own script averages over energy, so counts and shares are approximate.", "A shell's centre is the mean energy of the middle 80% of its filled states, over all its element's atoms, and its marks are the means around their 10% and 90% points. Its count includes its share of the bonds, so a formally empty shell has one too.", "What a shell has below the lowest energy that is counted, as in the 2s bands of N, O and F, is left out, so its count can be short.", "Energies are from the Fermi level, and states are counted down to −12 eV, or −17 for Te 5s. A shell may have gaps between its marks, so its centre is a mean and needn't be a level. Weight in a distant band can pull a mark far out, and the centre too.", "The U lowers the filled states of the shell that it acts on and raises the empty ones, so these figures depend on its size.", "Densities of states are of both spins, and are converged to about 5%, except beside narrow peaks and in dips. Those at the Fermi level are averaged over about 0.1 eV, so beside a steep edge they take in its tail.", "The rest of the states lies in shells that aren't named, such as most elements' outer s, or in no orbital, as between the atoms. Most metals' empty p shells aren't projected on, so their neighbours' counts and shares take in part of that weight.", "The d shell of Eu is wide enough to take in part of the neighbours' states, so its weight in the filled states and at the Fermi level can be too high.", "These states are calculated without spin–orbit coupling, which would split Eu 4f and Te 5p.", "The remaining notes are on the crystal's structure and ground state.", "r²SCAN can make the volume of a compound of divalent Eu 5% too small. It also binds trivalent Eu too weakly, by about 0.6 eV for each Eu atom beyond its usual error, in our test against measurement.", "r²SCAN+U can choose the wrong magnetic order, or give one to a crystal that really has none."], "caution": "The crystal's structure or ground state is in some doubt; see the notes after the results.", "values": {"filled_shells": {"Eu 5d": {"electrons_per_atom": 1.1, "centre_eV": -4.3, "lower_mark_eV": -8.1, "upper_mark_eV": -1.9}, "Eu 4f": {"electrons_per_atom": 6.3, "centre_eV": -1.21, "lower_mark_eV": -2.0, "upper_mark_eV": -0.7}, "Co 3d": {"electrons_per_atom": 7.1, "centre_eV": -2.81, "lower_mark_eV": -5.6, "upper_mark_eV": -0.5}, "Te 5s": {"electrons_per_atom": 1.3, "centre_eV": -8.63, "lower_mark_eV": -10.3, "upper_mark_eV": -1.8}, "Te 5p": {"electrons_per_atom": 1.9, "centre_eV": -4.64, "lower_mark_eV": -6.1, "upper_mark_eV": -1.7}, "S 3p": {"electrons_per_atom": 1.2, "centre_eV": -7.24, "lower_mark_eV": -7.8, "upper_mark_eV": -5.2}, "O 2p": {"electrons_per_atom": 4.9, "centre_eV": -3.58, "lower_mark_eV": -7.3, "upper_mark_eV": -1.5}}, "states_at_the_fermi_level_per_eV_per_atom": 0.34, "mean_states_per_eV_per_atom_in_ranges_from_the_fermi_level": {"−1.5 to 0 eV": 0.59, "−0.3 to 0 eV": 0.15, "0 to 0.3 eV": 0.31, "0 to 1.5 eV": 0.063}, "shares_at_the_fermi_level_percent": {"Eu 4f": 75, "O 2p": 16, "Co 3d": 6, "Te 5p": 1, "the rest": 2}, "states_at_the_fermi_level_per_eV_per_atom_of_its_element": {"Eu 5d": 0.017, "Eu 4f": 2.67, "Co 3d": 0.41, "Te 5s": 0.003, "Te 5p": 0.021, "S 3p": 0.002, "O 2p": 0.083}}, "structure": {"cell": {"a": 5.275, "b": 7.947, "c": 8.207, "alpha": 63.31, "beta": 73.28, "gamma": 85.29}, "sites": [["Eu", "2i", 0.0793, 0.252, 0.5137], ["Co", "1a", 0, 0, 0], ["Te", "2i", 0.4872, 0.7291, 0.1559], ["S", "2i", 0.2385, 0.7524, 0.755], ["O", "2i", 0.1105, 0.5913, 0.7593], ["O", "2i", 0.1215, 0.7723, 0.9308], ["O", "2i", 0.1887, 0.9217, 0.5884], ["O", "2i", 0.251, 0.9242, 0.1588], ["O", "2i", 0.2633, 0.5635, 0.3922], ["O", "2i", 0.2746, 0.183, 0.7624], ["O", "2i", 0.4753, 0.2718, 0.2702]], "relaxed_in": "r²SCAN+U (U = 2.3 eV on Co)", "starting_structure": "a calculated one from the Materials Project"}, "ground_state": {"method": "r²SCAN+U", "program": "our DFT code", "energy_above_hull_meV_per_atom": 0, "magnetic_order": "ferromagnetic", "kind_of_order_is_decided_in_this_method": false}, "notes_on_the_results": {"notes": ["Within 1.5 eV of the Fermi level the density of states, per eV and atom and averaged over about 0.1 eV, is highest (1.61) at the lower end of that range. Within 1.5 eV of the Fermi level it is lowest (0.000) at the upper end of that range.", "The remaining notes are on the crystal's structure and ground state.", "Its Eu has a moment of about 6 μB, which marks it as trivalent, or nearly so. The real trivalent ion has no moment in its ground state, since its orbital moment, which is left out here, cancels its spin. r²SCAN+U also puts its one empty majority-spin 4f level at or just above the Fermi level, which closes any real gap or makes it far too narrow.", "The magnetic order is undecided, since the lowest states are too close to rank with confidence.", "The electrons with a U may settle in several states, and this is the lowest that a search found in this cell.", "The ground state's Fermi level lies about 0.2 eV below a gap of about 2.9 eV, with 2 holes between them for every 21 atoms. r²SCAN puts europium's filled 4f states too high, which often closes a gap, and then makes its magnetic order unreliable. In that functional the crystal's electrons nearly fill whole bands, so the real one may well be a semiconductor."]}, "run_times": {"this_property": ["Our DFT code, r²SCAN+U single point with density of states (21 atoms, 175 k-points, 1,300-point k-mesh for the density of states, spin-polarised): 6.2 min on 16 vCPUs (AMD EPYC)."]}}